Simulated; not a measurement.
{"formula": "CuBSe2", "space_group": "I-42d", "property": "Seebeck coefficient against doping and temperature", "of": {"carriers": "electrons"}, "method": {"name": "Boltzmann equation at a constant relaxation time, on HSE06's bands with spin–orbit coupling, as our own script fitted them to its levels and r²SCAN's", "program": "The DFT code and BoltzTraP2 26.3.1", "known_error": "In our only tests with gaps over 1 eV in r²SCAN, on three oxides and TiCoSb, whose gaps reach 2.2 eV, it fell short of all 14 measured coefficients, typically by a third."}, "notes": ["BoltzTraP2 interpolated the bands from 177 k-points that symmetry leaves distinct, and misses further points near the edges by about 2 meV.", "Each mass is that of one parabolic band with as many electrons and the same conductivity or Seebeck coefficient.", "The values without an axis are for grains of all orientations side by side.", "While one sign of carrier conducts, the coefficient depends on how the relaxation time changes with energy, and not on its length. The second set of values has scattering in proportion to the density of states, which in doped crystals missed measurements by more, nearly always falling short, and sometimes had the wrong sign.", "Doping only moves the Fermi level in the static crystal's bands, which is crude at 10²¹ per cm³. Phonon drag and polarons are left out, and whether the crystal can be so doped or so heated isn't calculated.", "The remaining notes are on the crystal's structure and ground state.", "r²SCAN puts Cu's and Ag's filled d levels too high, so such a compound's gap is typically 0.6 to 1.1 eV too narrow, and can close."], "values": {"net_doping_per_cm3": [1e+18, 1e+19, 1e+20, 1e+21], "seebeck_coefficient_microvolt_per_K": {"300 K": [-381, -193, -72, -35], "600 K": [-493, -301, -157, -71], "900 K": [-587, -393, -225, -105]}, "seebeck_coefficient_with_scattering_by_density_of_states_microvolt_per_K": {"300 K": [-331, -149, -19, -11], "600 K": [-417, -224, -58, -20], "900 K": [-475, -280, -104, -27]}, "seebeck_coefficient_by_axis_microvolt_per_K": {"a": {"300 K": [-380, -191, -68, -32], "600 K": [-488, -295, -149, -66], "900 K": [-577, -383, -215, -98]}, "c": {"300 K": [-385, -197, -84, -41], "600 K": [-511, -320, -179, -82], "900 K": [-615, -421, -250, -119]}}, "conductivity_over_relaxation_time_1e18_per_ohm_m_s": {"300 K": [0.069, 0.68, 6.3, 58], "600 K": [0.066, 0.66, 6.3, 56], "900 K": [0.063, 0.63, 6.1, 53]}, "conductivity_over_relaxation_time_by_axis_1e18_per_ohm_m_s": {"a": {"300 K": [0.081, 0.8, 7.2, 59], "600 K": [0.076, 0.75, 7.0, 56], "900 K": [0.07, 0.69, 6.6, 52]}, "c": {"300 K": [0.045, 0.45, 4.6, 57], "600 K": [0.046, 0.47, 5.0, 56], "900 K": [0.049, 0.5, 5.2, 54]}}, "fermi_level_above_the_conduction_band_bottom_eV": {"300 K": [-0.05, 0.02, 0.17, 0.45], "600 K": [-0.16, -0.03, 0.15, 0.43], "900 K": [-0.3, -0.11, 0.1, 0.41]}, "conductivity_mass_in_electron_masses": {"300 K": [0.41, 0.41, 0.44, 0.48], "600 K": [0.43, 0.43, 0.45, 0.5], "900 K": [0.45, 0.45, 0.46, 0.53]}, "seebeck_mass_in_electron_masses": {"300 K": [0.42, 0.42, 0.53, 1.2], "600 K": [0.5, 0.51, 0.7, 1.2], "900 K": [0.69, 0.71, 0.86, 1.3]}, "highest_power_factor_over_relaxation_time_1e10_W_per_m_K2_s": {"300 K": 10, "600 K": 31, "900 K": 58}, "doping_at_that_power_factor_per_cm3": {"300 K": 4e+20, "600 K": 6e+20, "900 K": 9e+20}, "seebeck_coefficient_at_that_power_factor_microvolt_per_K": {"300 K": -61, "600 K": -96, "900 K": -110}, "with_a_coefficient_of_at_least_100_microvolt_per_K": {"highest_power_factor_over_relaxation_time_1e10_W_per_m_K2_s": {"300 K": 2.8, "600 K": 31}, "doping_at_that_power_factor_per_cm3": {"300 K": 3e+19, "600 K": 5e+20}, "seebeck_coefficient_at_that_power_factor_microvolt_per_K": {"300 K": -126, "600 K": -101}}, "gap_of_these_bands_eV": 2.35}, "structure": {"cell": {"a": 5.287, "c": 9.67}, "sites": [["Cu", "4a", 0, 0, 0], ["B", "4b", 0, 0, 0.5], ["Se", "8d", 0.2964, 0.25, 0.125]], "relaxed_in": "r²SCAN", "starting_structure": "a calculated one from the Materials Project"}, "ground_state": {"method": "r²SCAN", "program": "dft", "energy_above_hull_meV_per_atom": 42, "magnetic_order": "none"}, "notes_on_the_results": {"notes": ["The bands are r²SCAN's, corrected by a fit to HSE06's own levels at 39 k-points. Near the edges the fit misses a point that is left out of it by about 4 meV, on average.", "The bands have a gap of 2.35 eV, against a gap of 1.68 eV in r²SCAN with spin–orbit coupling.", "Within 0.3 eV of their bottom, the conduction bands have minima at Γ (one valley) and at a point near k = (0.21, 0, 1) (4 valleys, 0.23 eV higher). Here k is in the reciprocal axes of the conventional cell. Valleys with a barrier of under 15 meV between them count as one.", "The highest power factor is sought among the dopings of 10¹⁷ to 10²¹ per cm³ that give the coefficient the carriers' own sign, and leave the Fermi level within 0.5 eV of the gap. At 300 and 600 K its coefficient is under 100 μV/K in size, so the carriers' own conduction of heat would leave a poor thermoelectric."]}, "run_times": {"this_property": ["r²SCAN+SOC single point with band energies, 3 runs (8 atoms, 75 k-points): from 13 s (bands at 38 k-points) to 22 s (bands at 93 k-points) on 16 vCPUs (AMD EPYC), summing to 57 s.", "r²SCAN+SOC single point with band energies, 2 runs (8 atoms, 75 k-points): 18 s (bands at 2 k-points) and 22 s (bands at 8 k-points) on 4 vCPUs (AMD EPYC).", "Gaussian-process model of a hybrid's correction to the bands, 3 runs: 1 s each on 4 vCPUs (Intel Xeon), summing to 3 s.", "HSE06+SOC single point with band energies, 2 runs (8 atoms, 32 k-points, light settings): 2.6 min (bands at 13 k-points) and 5.4 min (bands at 18 k-points) on 16 vCPUs (AMD EPYC).", "BoltzTraP2, band interpolation and Boltzmann transport (8 atoms, 14 bands, 177 irreducible k-points): 6 s on 4 vCPUs (Intel Xeon).", "BoltzTraP2, band interpolation and search for valleys (8 atoms, 14 bands, 177 irreducible k-points): 3 s on 4 vCPUs (Intel Xeon).", "Together these used 2.4 vCPU-hours."]}}